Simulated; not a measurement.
{"formula": "Rb4CdCl6", "space_group": "R-3c", "property": "vacancy", "of": {"defect": "Rb vacancy", "site": ["Rb", "6a", 0, 0, 0.25], "charge": 0}, "method": {"name": "r²SCAN+rVV10 supercell, relaxed in a fixed cell", "program": "dft", "known_error": "In 25 pure metals the vacancy's energy was 0.3 eV from the measured one on average and up to 1.1 eV off, and five vacancies other than O's in compounds with a gap were 0.2 to 1.1 eV too low; no alloy or metallic compound was checked, and of magnetic compounds only two oxides, whose O vacancies were 0.3 and 0.9 eV too high."}, "notes": ["It is in a supercell of 66 atoms that repeats every 12.3 Å.", "In the compound the chemical potential of Rb is at most its element's, and wherever it is lower, the vacancy costs less by as much.", "Only the neutral defect was calculated, though in a crystal with a gap a charged one may cost less.", "An element's sites are numbered in the order in which the structure lists them.", "The remaining notes are on the crystal's structure and ground state.", "The gap of a halide in r²SCAN+rVV10 is typically 25 to 35% too narrow, by our tests."], "caution": "Some of these results are doubtful; see the notes after them.", "values": {"formation_energy_with_its_atom_put_in_its_element_eV": 5.58, "the_same_with_no_atom_moved_eV": 5.69, "element_as": "bcc Rb (space group Im-3m)", "change_of_net_moment_muB": 1.0}, "structure": {"cell": {"a": 12.319, "c": 15.5}, "sites": [["Rb", "6a", 0, 0, 0.25], ["Rb", "18e", 0.374, 0, 0.25], ["Cd", "6b", 0, 0, 0], ["Cl", "36f", 0.0281, 0.1884, 0.401]], "relaxed_in": "r²SCAN+rVV10", "starting_structure": "a measured one from the Crystallography Open Database"}, "ground_state": {"method": "r²SCAN+rVV10", "program": "dft", "energy_above_hull_meV_per_atom": 0, "magnetic_order": "none"}, "notes_on_the_results": {"notes": ["Of the sites that DFT relaxed, the cheapest is Rb1.", "Relaxing moves the nearest atoms: 6 Cl by 0.02 Å outwards.", "The crystal's gap in r²SCAN+rVV10 is 4.66 eV, and the vacancy leaves 1.0 holes in the valence band or near it.", "Many real oxides, nitrides and halides trap a hole on one or two anions beside a cation's vacancy, and a functional without exact exchange tends to spread it. So such a vacancy's empty levels may lie much deeper in the gap, and nothing here shows that it is a shallow acceptor.", "A learned potential (PET-OMat) gave DFT its first guesses, and found no other low minimum by pushing the atoms around this vacancy. Also relaxed: Rb2, 0.34 eV higher (its largest move is Rb's 0.19 Å)."]}, "run_times": {"this_property": ["The learned potential PET-OMat, relaxations of a supercell with a vacancy (65 atoms, 2 defect positions): 43 s on 16 vCPUs (AMD EPYC).", "r²SCAN+rVV10 relaxation in a fixed cell, 5 runs (9 k-points): from 32 s (66 atoms, 4 steps) to 69 s (65 atoms, spin-polarised, 2 steps) on 16 vCPUs (AMD EPYC), summing to 3.8 min.", "r²SCAN+rVV10 single point, 7 runs (65 atoms, 9 k-points, spin-polarised): 39 to 61 s each on 16 vCPUs (AMD EPYC), summing to 5.8 min.", "r²SCAN+rVV10 single point (22 atoms, 27 k-points): 13 s on 4 vCPUs (AMD EPYC).", "Together these used 2.8 vCPU-hours.", "Its runs, timed or not, include those on the perfect crystal, but not any shared ones behind its element's energy."]}}